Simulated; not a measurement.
{"formula": "Rb3AgMg2Cl9", "space_group": "P-3m1", "property": "band gap", "method": {"name": "HSE06, without phonons or spin–orbit coupling", "program": "The DFT code, with its own PAW data", "known_error": "We have no test on such magnets, and in our tests on 44 magnetic insulators of 3d metals HSE06 missed the measured gap by 0.7 eV on average."}, "notes": ["The remaining notes are on the crystal's structure and ground state.", "Without a U, r²SCAN+rVV10 can turn an insulating oxide or halide with moments into a metal.", "r²SCAN+rVV10 can give a metal moments that are too large, or that the real one lacks, and can choose the wrong order."], "caution": "The crystal's structure or ground state is in some doubt; see the notes after the results.", "values": {"band_gap_eV": 0.33, "gap_type": null, "least_direct_gap_eV": null, "sizes_of_the_largest_moments_within_atomic_spheres_μB": {"Ag": 0.42}}, "structure": {"cell": {"a": 7.081, "c": 8.729}, "sites": [["Rb", "1a", 0, 0, 0], ["Rb", "2d", "1/3", "2/3", 0.3377], ["Ag", "1b", 0, 0, 0.5], ["Mg", "2d", "1/3", "2/3", 0.8404], ["Cl", "3e", 0.5, 0, 0], ["Cl", "6i", 0.1709, 0.8291, 0.6694]], "relaxed_in": "r²SCAN+rVV10", "starting_structure": "a calculated one from the Alexandria database"}, "ground_state": {"method": "r²SCAN+rVV10", "program": "dft", "energy_above_hull_meV_per_atom": 48, "band_gap_eV": 0.0, "magnetic_order": "ferromagnetic", "kind_of_order_is_decided_in_this_method": false}, "notes_on_the_results": {"notes": ["By itself the majority spin has a gap of 5.32 eV, and the minority spin one of 0.33.", "The band edges were sought over the whole zone, but the least direct gap wasn't.", "HSE06's state is the lowest that the DFT code found in a search among other orbitals, spin states and valences, in the ground state's cell and magnetic order.", "It lies 4.7 meV per atom below the state that HSE06 reaches without a search, which has no gap.", "Its orbitals appear to be complex ones, which carry currents even without spin–orbit coupling, since the DFT code gave up the symmetry between k and −k for them.", "Exact exchange can favour those in a structure that is held symmetric, whereas a distortion might favour real orbitals, with another gap.", "The search can miss a lower state, and doesn't try orders of the charges or orbitals that need a larger cell.", "The gap is from a k-mesh of 36 points, and changes by under 1% on one of 96.", "The remaining notes are on the crystal's structure and ground state.", "The magnetic order is undecided, since the lowest states are too close to rank with confidence.", "The Ag ions lie on a symmetry axis and, by a rough count from the net moment, may have their d level partly filled. Uniform strains that split it led to no clearly lower state, but no run started from a Jahn–Teller distortion that alternates from ion to ion. So r²SCAN+rVV10 could have missed a gap that needs such a distortion, or an order of the orbitals or charges.", "The ground state's Fermi level lies about 0.2 eV below a gap of about 4.1 eV, with 1 hole between them for every 15 atoms."]}, "run_times": {"this_property": ["HSE06 single point (15 atoms, 36 k-points, spin-polarised): 42 s on 16 vCPUs (Intel Xeon).", "HSE06 search for a lower state of the electrons (15 atoms, 36 k-points, spin-polarised): 14 min on 16 vCPUs (Intel Xeon).", "HSE06 single point with a search for the band edges (15 atoms, 36 k-points, spin-polarised): 5.8 min on 16 vCPUs (Intel Xeon).", "HSE06 single point with a search for the band edges, on a denser k-mesh (15 atoms, 96 k-points, spin-polarised): 8.2 min on 16 vCPUs (Intel Xeon).", "Together these used 7.6 vCPU-hours."]}}